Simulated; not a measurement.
{"formula": "La9ScSn2", "space_group": "P4/mmm", "property": "a calculation that gave no result", "of": {"calculation": "a calculation of field gradients", "settings": {"element": "Sc", "spin_orbit": false}}, "method": {"name": "a calculation of field gradients, for the crystal as relaxed in r²SCAN", "program": "dft"}, "caution": "The crystal's structure or ground state is in some doubt; see the notes after the results.", "structure": {"cell": {"a": 5.075, "c": 15.405}, "sites": [["La", "1a", 0, 0, 0], ["La", "2e", 0, 0.5, 0.5], ["La", "2g", 0, 0, 0.3331], ["La", "4i", 0, 0.5, 0.1707], ["Sc", "1c", 0.5, 0.5, 0], ["Sn", "2h", 0.5, 0.5, 0.3368]], "relaxed_in": "r²SCAN", "starting_structure": "a calculated one from the Alexandria database"}, "ground_state": {"method": "r²SCAN", "program": "dft", "energy_above_hull_meV_per_atom": 44, "magnetic_order": "antiferromagnetic"}, "notes_on_the_results": {"notes": ["The electrons settled in another state when they were calculated again.", "The remaining notes are on the crystal's structure and ground state.", "DFT often gives a metal weak moments that the real one lacks, so this one's may not be real."]}, "run_times": {"this_calculation": ["r²SCAN single point with electric field gradients, 2 runs (24 atoms, 324 k-points, spin-polarised): 8.0 to 9.7 min each on 16 vCPUs (AMD EPYC)."]}}